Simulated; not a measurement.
{"formula": "Y3BiO7", "space_group": "P-1", "property": "point defect", "of": {"defect": "Zr on Y's site", "site": ["Y", "2i", 0.462, 0.9944, 0.2516]}, "method": {"name": "HSE06 supercell at one k-point, with the atoms held where r²SCAN left them after a search in PBEsol, and corrected for its size", "program": "VASP 6.6.1, with our DFT code for the band gap and the permittivities, and pydefect 0.10.1 for the correction"}, "notes": ["Where Zr has a partly filled d or f shell, its levels are less sure, since its structures and spins come from semilocal functionals, and a hybrid too can misplace such a shell.", "Each charge's spin was chosen at a k-point that splits degenerate levels, and in PBEsol unless another came close there, so a higher one may be the true one. Only the nearest neighbours are listed, so longer bonds may be left out.", "In such a compound of Bi, HSE06's gap may be too wide as well as too narrow, and the levels' depths err with it.", "The remaining notes are on the crystal's structure and ground state.", "The gap in r²SCAN is typically 20 to 30% too narrow, by our tests."], "caution": "Some of these results are doubtful; see the notes after them.", "structure": {"cell": {"a": 6.497, "b": 6.488, "c": 7.643, "alpha": 73.1, "beta": 89.69, "gamma": 81.3}, "sites": [["Y", "2i", 0.2651, 0.4768, 0.3869], ["Y", "2i", 0.271, 0.4629, 0.8827], ["Y", "2i", 0.462, 0.9944, 0.2516], ["Bi", "1a", 0, 0, 0], ["Bi", "1b", 0, 0, 0.5], ["O", "2i", 0.0672, 0.6517, 0.6206], ["O", "2i", 0.0741, 0.6708, 0.0366], ["O", "2i", 0.1209, 0.9013, 0.2754], ["O", "2i", 0.2964, 0.0712, 0.5145], ["O", "2i", 0.2996, 0.0759, 0.9517], ["O", "2i", 0.4436, 0.3515, 0.1671], ["O", "2i", 0.4545, 0.3624, 0.6555]], "relaxed_in": "r²SCAN", "starting_structure": "a guess, made by putting other elements into another crystal's structure, and relaxing or resizing it with learned potentials"}, "values": {"host_band_gap_eV": 3.05, "stable_charges": null, "transition_levels": [{"charges": "+1/-1", "above_valence_band_eV": null, "below_conduction_band_eV": null}]}, "ground_state": {"method": "r²SCAN", "program": "our DFT code", "energy_above_hull_meV_per_atom": 0, "magnetic_order": "none"}, "notes_on_the_results": {"notes": ["Charges from +1 to −1 were calculated, in a supercell of 66 atoms whose images lie 9.9 Å apart. There, at one mean-value k-point, away from Γ, VASP relaxed 13 defect structures with PBEsol, and then, with r²SCAN, the best at each charge that the defect held. A relaxation stops, often at its first step in the second functional, once it is predicted to gain under 4 meV more in the first or 8 meV in the second, and that gain is counted. One that runs out of steps may have up to 50 meV left. The size correction (after Kumagai and Oba) uses a static permittivity of 15 to 21 by axis. Of three sites it is on the one that is lowest at a charge of +1, by 0.22 and 0.67 eV in PBEsol. Its other charges were started only there, and on another site its levels may differ.", "VASP then ran HSE06 on two of the defect's structures and on the perfect cell, with the atoms held. Those are the states that were stable in r²SCAN or might become so, with any other spin that lay lowest in PBEsol but that neither of the two could hold, and the hybrid hasn't tested any other charge. The valence-band top is the perfect cell's highest level, moved by r²SCAN's step from its k-point to the true top, and the gap of 3.0 eV is HSE06's by our DFT code. These values leave out spin–orbit coupling, which widens the ground state's gap by 0.04 eV.", "The study in r²SCAN has these doubts. At a charge of −1, but for the move of the conduction-band bottom to HSE06's, electrons are bound hardly more deeply than in the perfect crystal, if at all, and may lie on the host. So that charge isn't counted. Whether a charge more negative than 0 is stable isn't known, since that turns on an energy that this method can't give. The hybrid ran only on its structures, so a level beside a charge of −1 isn't settled here either.", "As the Fermi level rises through the gap, the defect's charge seems to go from +1 to −1. (+1/−1) isn't settled: at a charge of 0, the search for a trapped electron found only one that has at most a quarter of its orbital on any one atom, and whose depth this method can't give. Such a carrier can still be a small polaron that one atom shares with its neighbours. By r²SCAN or r²SCAN+rVV10, with the self-interaction taken out, most that we examined had over two thirds of their orbital on seven atoms. Whatever that state's energy, the charges +1 and −1 cross 2.08 eV above the valence-band top and 0.97 eV below the conduction-band bottom, so the donor level is at least that deep. The charge of −1 may not be stable at all, since the state at a charge of 0 may lie lower.", "Counting from the valence-band top, the study from r²SCAN's energies, in the same gap, has (+1/−1) unsettled at 2.16 eV. Not all of that study's levels are settled.", "At a charge of +1, it has 7 O at 2.06 to 2.30 Å, where Y had 7 O at 2.20 to 2.42 Å. At a charge of −1, it has 7 O at 2.09 to 2.32 Å, where Y had 7 O at 2.20 to 2.42 Å.", "The remaining notes are on the crystal's structure and ground state.", "Learned potentials relaxed some other structures of this formula and put them higher, and DFT didn't calculate them, so one may still be lower."], "on_the_method": {"known_error": "Twenty donors' levels were 0.13 eV from measured ones on average, but the eight deeper than 0.1 eV were 0.3 off and the worst 1.2."}}, "run_times": {"this_property": ["Our DFT code, r²SCAN single point (22 atoms, 36 k-points): 11 s on 4 vCPUs (AMD EPYC).", "Our DFT code, HSE06 single point with band energies (22 atoms, 36 k-points, bands at 1 k-point): 3.3 min on 16 vCPUs (AMD EPYC).", "Our DFT code, r²SCAN single point with band energies (22 atoms, 75 k-points, bands at 4 k-points): 8 s on 16 vCPUs (AMD EPYC).", "Our DFT code, r²SCAN DFPT Γ-point phonons, permittivity and Born charges with their ground state (22 atoms, 60 k-points, further k-points of its own for the field's response): 93 s on 16 vCPUs (AMD EPYC).", "pydefect, finite-size charge corrections, 19 runs: 2 to 4 s each on 4 vCPUs, summing to 47 s.", "Its runs, timed or not, include those on the perfect crystal, and the semilocal search for the defect's structures."]}}